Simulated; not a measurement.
{"material": "amorphous Nb₀.₆Hf₀.₄O₂.₃ on Si", "family": "amorphous insulators on silicon, germanium and other cubic channels", "design": {"channel": "Si", "host": "Nb", "guest": "Hf", "share": 0.4, "nitrogen": 0}, "what": "one periodic stack of amorphous Nb₀.₆Hf₀.₄O₂.₃ and Si(001), with two interfaces", "formula": "Hf13Nb20O92Si88", "method": "A stack is periodic, with two abrupt interfaces on Si(001), and has no native oxide, interlayer, hydrogen or fixed charge. The insulator has just enough extra anions to take the electrons of the faces' cut bonds. The insulator was melted and quenched between the faces by the learned potential PET-MAD, with every mass set to 25 u, under restraints that keep the channel whole, its back bonds free of anions, the anions apart and the film unpolarised. Then r²SCAN relaxed it for up to about eight steps at one k-point, with the channel's inner planes held, and lined up the two sides by the potentials at their atoms. The insulator's edges are medians over 6 cells of the glass alone, which PET-MAD quenched and r²SCAN relaxed. They are from PBE0 with 1/ε∞ of exact exchange, in one snapshot of PET-MAD's zero-point and 300 K vibrations. The channel's edges are HSE06's at r²SCAN's lattice, with the valence edge raised as spin–orbit coupling raises r²SCAN's. The code is our DFT code, but for the channel's lattice and spin–orbit shift and the glass's ε∞, which are VASP's.", "check_against_measurements": {"summary": "This method failed its check, against internal photoemission from one group on 12 channels and photoemission from seven groups on silicon. Between channels, a change in the insulator's conduction edge over the channel's valence edge was 0.68 eV off (root mean square), where 0.5 was allowed and predicting no change gives 0.70. A change of insulator was 0.69 eV off for electrons, against 0.64, and 0.87 for holes, against 0.92. Without silica, both were about twice as far off as predicting no change. Against internal photoemission, the conduction edges of insulators other than silica lay 0.5 eV too low on silicon, on average, and 0.5 eV too high on germanium. Barriers for holes were 0.7 eV too high on average, and Al₂O₃'s and HfO₂'s on silicon 0.9 to 2.3 eV too high. Nine of the alloy channels weren't compared, SiGe among them. The channel's gap, which the barrier for electrons subtracts, is unchecked, as are the density, the permittivity and the bonds.", "properties": {}}, "caveats": ["The potential feels no long-range field, and it sets where the ions near the interface end up, and so the interface's dipole. Melting eight pairs again in r²SCAN moved their mean barriers by up to 0.7 eV, and the standard errors leave that out.", "A stack has a gap if r²SCAN gives it over 0.3 eV at its one k-point. The others are averaged in, and the mean is unsound if they are the majority.", "By our own rule, a cell is partly crystallised if its cations' strongest Bragg peak is over half a perfect crystal's. Glassy ones have 0.15 to 0.4 of it, and some lie between.", "The hybrid's gaps of these glasses can miss those of real films by about 2 eV either way. Silica's is 9.9 eV against a measured 8.9 (Afanas'ev and Stesmans, 2000)."], "this_stack": {"electron_barrier_ev": 0.276, "hole_barrier_ev": 3.816, "r2scan_gap_at_one_k_point_ev": 0.555}, "mean_of_all_stacks": {"electron_barrier_ev": 0.234, "hole_barrier_ev": 3.859, "percent_with_a_gap": 60.0}, "partly_crystallised": false, "strongest_bragg_peak_of_the_cations": 0.319, "mean_atom_of_the_channel_faces": {"bonds_to_insulator_anions": 2.0, "bonds_to_insulator_cations": 0.0, "bonds_along_the_face": 0.0, "share_with_under_four_bonds": 0.0}, "largest_force_left_ev_angstrom": 0.065, "quench_ps": 13.8, "structure_from_learned_potential": {"lattice_angstrom": [[10.88, 0.0, 0.0], [0.0, 10.88, 0.0], [0.0, 0.0, 31.572]], "sites_fractional": [["Si", 0.9961, 0.9649, 0.4343], ["Si", 0.281, 0.2551, 0.4307], ["Si", 0.0218, 0.5113, 0.4323], ["Si", 0.2211, 0.7253, 0.4242], ["Si", 0.5134, 0.0202, 0.4275], ["Si", 0.7286, 0.2166, 0.4302], ["Si", 0.4736, 0.4756, 0.4335], ["Si", 0.776, 0.7705, 0.4312], ["Si", 0.1316, 0.3688, 0.3904], ["Si", 0.3818, 0.1275, 0.3824], ["Si", 0.1193, 0.869, 0.3829], ["Si", 0.3741, 0.6169, 0.3878], ["Si", 0.6252, 0.3727, 0.3906], ["Si", 0.8827, 0.115, 0.3913], ["Si", 0.6277, 0.8732, 0.3889], ["Si", 0.8796, 0.6228, 0.3891], ["Si", 1.0, 0.2482, 0.3471], ["Si", 0.2501, 0.9993, 0.3439], ["Si", 0.9948, 0.7448, 0.3424], ["Si", 0.2476, 0.496, 0.3445], ["Si", 0.5053, 0.2557, 0.3429], ["Si", 0.7523, 0.9991, 0.3454], ["Si", 0.4997, 0.7488, 0.3461], ["Si", 0.7498, 0.4989, 0.3468], ["Si", 0.125, 0.125, 0.3015], ["Si", 0.375, 0.375, 0.3015], ["Si", 0.125, 0.625, 0.3015], ["Si", 0.375, 0.875, 0.3015], ["Si", 0.625, 0.125, 0.3015], ["Si", 0.875, 0.375, 0.3015], ["Si", 0.625, 0.625, 0.3015], ["Si", 0.875, 0.875, 0.3015], ["Si", 0.0, 0.0, 0.2584], ["Si", 0.25, 0.25, 0.2584], ["Si", 0.0, 0.5, 0.2584], ["Si", 0.25, 0.75, 0.2584], ["Si", 0.5, 0.0, 0.2584], ["Si", 0.75, 0.25, 0.2584], ["Si", 0.5, 0.5, 0.2584], ["Si", 0.75, 0.75, 0.2584], ["Si", 0.125, 0.375, 0.2154], ["Si", 0.375, 0.125, 0.2154], ["Si", 0.125, 0.875, 0.2154], ["Si", 0.375, 0.625, 0.2154], ["Si", 0.625, 0.375, 0.2154], ["Si", 0.875, 0.125, 0.2154], ["Si", 0.625, 0.875, 0.2154], ["Si", 0.875, 0.625, 0.2154], ["Si", 0.0, 0.25, 0.1723], ["Si", 0.25, 0.0, 0.1723], ["Si", 0.0, 0.75, 0.1723], ["Si", 0.25, 0.5, 0.1723], ["Si", 0.5, 0.25, 0.1723], ["Si", 0.75, 0.0, 0.1723], ["Si", 0.5, 0.75, 0.1723], ["Si", 0.75, 0.5, 0.1723], ["Si", 0.125, 0.125, 0.1292], ["Si", 0.375, 0.375, 0.1292], ["Si", 0.125, 0.625, 0.1292], ["Si", 0.375, 0.875, 0.1292], ["Si", 0.625, 0.125, 0.1292], ["Si", 0.875, 0.375, 0.1292], ["Si", 0.625, 0.625, 0.1292], ["Si", 0.875, 0.875, 0.1292], ["Si", 0.9986, 0.0023, 0.0839], ["Si", 0.2474, 0.2551, 0.084], ["Si", 0.9977, 0.505, 0.084], ["Si", 0.2433, 0.7576, 0.0863], ["Si", 0.4999, 0.0021, 0.0862], ["Si", 0.748, 0.2505, 0.087], ["Si", 0.4961, 0.504, 0.0851], ["Si", 0.7485, 0.7521, 0.0834], ["Si", 0.1299, 0.3884, 0.0391], ["Si", 0.3773, 0.1284, 0.043], ["Si", 0.1231, 0.8796, 0.039], ["Si", 0.3741, 0.6415, 0.0443], ["Si", 0.6205, 0.3719, 0.0443], ["Si", 0.8741, 0.1331, 0.0419], ["Si", 0.6243, 0.883, 0.0407], ["Si", 0.8692, 0.6266, 0.0378], ["Si", 0.9716, 0.2885, 0.0007], ["Si", 0.2698, 0.9953, 0.9981], ["Si", 0.0201, 0.7307, 0.995], ["Si", 0.2427, 0.5408, 0.997], ["Si", 0.5211, 0.2294, 0.9983], ["Si", 0.7322, 0.027, 0.9978], ["Si", 0.4717, 0.7864, 0.9987], ["Si", 0.7506, 0.4762, 0.9983], ["O", 0.3517, 0.2214, 0.6779], ["O", 0.0262, 0.2348, 0.9568], ["O", 0.1706, 0.1684, 0.6213], ["O", 0.4238, 0.4905, 0.7489], ["O", 0.6693, 0.5602, 0.6956], ["O", 0.7279, 0.2347, 0.654], ["Nb", 0.7499, 0.4072, 0.6739], ["Nb", 0.8547, 0.3706, 0.5183], ["O", 0.1412, 0.5794, 0.7072], ["O", 0.2349, 0.7775, 0.8275], ["O", 0.6271, 0.1287, 0.9857], ["O", 0.4258, 0.9761, 0.466], ["O", 0.4535, 0.2175, 0.7483], ["O", 0.4843, 0.0031, 0.7013], ["Nb", 0.2749, 0.2159, 0.741], ["O", 0.1772, 0.36, 0.9092], ["Nb", 0.0446, 0.7096, 0.8311], ["Nb", 0.5888, 0.5197, 0.7512], ["O", 0.0073, 0.7031, 0.5367], ["O", 0.064, 0.7881, 0.7778], ["O", 0.8833, 0.8689, 0.4452], ["O", 0.2981, 0.7114, 0.6338], ["O", 0.5134, 0.1318, 0.6241], ["Hf", 0.2285, 0.879, 0.7685], ["O", 0.7903, 0.9729, 0.9543], ["O", 0.0894, 0.4379, 0.6335], ["O", 0.3747, 0.3667, 0.445], ["Nb", 0.234, 0.5138, 0.8931], ["Hf", 0.5801, 0.9451, 0.7571], ["O", 0.2154, 0.0612, 0.7556], ["O", 0.3705, 0.6534, 0.8888], ["O", 0.7042, 0.005, 0.5802], ["O", 0.2524, 0.8363, 0.5443], ["Nb", 0.2053, 0.3172, 0.6488], ["O", 0.8949, 0.68, 0.716], ["O", 0.2645, 0.8132, 0.7134], ["Nb", 0.4703, 0.4095, 0.6028], ["O", 0.0287, 0.0226, 0.9156], ["O", 0.7892, 0.2672, 0.4731], ["Hf", 0.6384, 0.9659, 0.8636], ["O", 0.1503, 0.2974, 0.706], ["O", 0.2527, 0.7984, 0.4683], ["O", 0.6207, 0.1171, 0.4428], ["O", 0.6301, 0.6044, 0.8766], ["O", 0.2225, 0.0798, 0.9592], ["O", 0.0397, 0.6693, 0.6237], ["O", 0.3264, 0.0668, 0.5508], ["O", 0.6047, 0.0642, 0.8091], ["Hf", 0.406, 0.8495, 0.6769], ["O", 0.8749, 0.6505, 0.8368], ["O", 0.9652, 0.7885, 0.9511], ["O", 0.7067, 0.6401, 0.7728], ["O", 0.8008, 0.3111, 0.8922], ["O", 0.3357, 0.3016, 0.5954], ["O", 0.8232, 0.2458, 0.5584], ["Hf", 0.9104, 0.6002, 0.5858], ["O", 0.8145, 0.0477, 0.8701], ["O", 0.1031, 0.619, 0.8829], ["Nb", 0.6225, 0.2305, 0.7846], ["O", 0.8911, 0.4215, 0.7102], ["O", 0.5389, 0.7822, 0.5426], ["O", 0.5221, 0.7168, 0.9575], ["Nb", 0.8672, 0.2106, 0.8573], ["O", 0.5048, 0.8083, 0.6218], ["O", 0.7147, 0.712, 0.4729], ["O", 0.3177, 0.963, 0.6348], ["Nb", 0.404, 0.7543, 0.8402], ["O", 0.8647, 0.3848, 0.9857], ["O", 0.483, 0.6265, 0.8102], ["O", 0.2473, 0.1659, 0.4695], ["O", 0.4795, 0.8741, 0.8724], ["O", 0.2998, 0.1628, 0.8865], ["O", 0.2669, 0.3154, 0.7865], ["O", 0.9598, 0.4432, 0.4715], ["O", 0.1274, 0.6301, 0.9817], ["O", 0.8063, 0.4894, 0.6272], ["O", 0.3254, 0.5192, 0.9537], ["O", 0.7478, 0.7921, 0.649], ["O", 0.7487, 0.8912, 0.7343], ["Nb", 0.7126, 0.6921, 0.8355], ["O", 0.6035, 0.4157, 0.7994], ["Hf", 0.2659, 0.9965, 0.4952], ["O", 0.4103, 0.8806, 0.7846], ["O", 0.2575, 0.6025, 0.5475], ["Hf", 0.404, 0.4246, 0.8128], ["Hf", 0.3865, 0.7297, 0.577], ["O", 0.655, 0.1196, 0.7362], ["Nb", 0.9891, 0.5511, 0.7348], ["O", 0.0229, 0.5444, 0.7898], ["Hf", 0.6656, 0.835, 0.5929], ["Nb", 0.135, 0.1763, 0.9153], ["Nb", 0.4512, 0.2342, 0.8928], ["Hf", 0.6859, 0.1807, 0.5936], ["O", 0.513, 0.5459, 0.4764], ["O", 0.5505, 0.7733, 0.7145], ["O", 0.6597, 0.5014, 0.9587], ["O", 0.466, 0.2781, 0.953], ["Nb", 0.1622, 0.7051, 0.5166], ["O", 0.5743, 0.3152, 0.5697], ["O", 0.6436, 0.348, 0.727], ["O", 0.0843, 0.9807, 0.4753], ["O", 0.4837, 0.2543, 0.8302], ["O", 0.9655, 0.458, 0.5545], ["O", 0.4344, 0.4214, 0.8831], ["O", 0.1241, 0.6227, 0.4514], ["Hf", 0.5405, 0.1913, 0.689], ["Nb", 0.9058, 0.909, 0.9118], ["O", 0.7879, 0.243, 0.8031], ["O", 0.4898, 0.5663, 0.5746], ["Nb", 0.7299, 0.7484, 0.7055], ["O", 0.0411, 0.2042, 0.8632], ["O", 0.7291, 0.4776, 0.5244], ["Nb", 0.176, 0.5936, 0.6496], ["O", 0.7547, 0.8236, 0.8815], ["O", 0.994, 0.8434, 0.8612], ["O", 0.3697, 0.8895, 0.9833], ["O", 0.5537, 0.3821, 0.6531], ["O", 0.7589, 0.6945, 0.5654], ["Hf", 0.6235, 0.6289, 0.5178], ["O", 0.6436, 0.8404, 0.8112], ["Nb", 0.3376, 0.1078, 0.607], ["O", 0.2546, 0.5037, 0.835], ["O", 0.5673, 0.1128, 0.8949], ["O", 0.3131, 0.4733, 0.6452], ["Hf", 0.5177, 0.5624, 0.9249]]}, "structure_after_r2scan": {"lattice_angstrom": [[10.88, 0.0, 0.0], [0.0, 10.88, 0.0], [0.0, 0.0, 31.572]], "sites_fractional": [["Si", 0.9961, 0.9626, 0.4343], ["Si", 0.2839, 0.2549, 0.4315], ["Si", 0.0238, 0.5097, 0.4321], ["Si", 0.2239, 0.724, 0.424], ["Si", 0.5164, 0.0201, 0.428], ["Si", 0.7263, 0.217, 0.4303], ["Si", 0.4775, 0.4712, 0.4348], ["Si", 0.7785, 0.77, 0.4317], ["Si", 0.1336, 0.3673, 0.3911], ["Si", 0.3831, 0.1265, 0.3834], ["Si", 0.1204, 0.8678, 0.3833], ["Si", 0.3784, 0.6154, 0.3894], ["Si", 0.6248, 0.371, 0.3905], ["Si", 0.8832, 0.1157, 0.3927], ["Si", 0.6293, 0.8721, 0.39], ["Si", 0.8801, 0.6216, 0.3899], ["Si", 0.0, 0.248, 0.3473], ["Si", 0.2507, 0.9996, 0.3441], ["Si", 0.9948, 0.7441, 0.3425], ["Si", 0.2493, 0.4964, 0.3451], ["Si", 0.5042, 0.2547, 0.3427], ["Si", 0.753, 0.9993, 0.346], ["Si", 0.5008, 0.7489, 0.3463], ["Si", 0.7497, 0.4984, 0.3466], ["Si", 0.125, 0.125, 0.3015], ["Si", 0.375, 0.375, 0.3015], ["Si", 0.125, 0.625, 0.3015], ["Si", 0.375, 0.875, 0.3015], ["Si", 0.625, 0.125, 0.3015], ["Si", 0.875, 0.375, 0.3015], ["Si", 0.625, 0.625, 0.3015], ["Si", 0.875, 0.875, 0.3015], ["Si", 0.0, 0.0, 0.2584], ["Si", 0.25, 0.25, 0.2584], ["Si", 0.0, 0.5, 0.2584], ["Si", 0.25, 0.75, 0.2584], ["Si", 0.5, 0.0, 0.2584], ["Si", 0.75, 0.25, 0.2584], ["Si", 0.5, 0.5, 0.2584], ["Si", 0.75, 0.75, 0.2584], ["Si", 0.125, 0.375, 0.2154], ["Si", 0.375, 0.125, 0.2154], ["Si", 0.125, 0.875, 0.2154], ["Si", 0.375, 0.625, 0.2154], ["Si", 0.625, 0.375, 0.2154], ["Si", 0.875, 0.125, 0.2154], ["Si", 0.625, 0.875, 0.2154], ["Si", 0.875, 0.625, 0.2154], ["Si", 0.0, 0.25, 0.1723], ["Si", 0.25, 0.0, 0.1723], ["Si", 0.0, 0.75, 0.1723], ["Si", 0.25, 0.5, 0.1723], ["Si", 0.5, 0.25, 0.1723], ["Si", 0.75, 0.0, 0.1723], ["Si", 0.5, 0.75, 0.1723], ["Si", 0.75, 0.5, 0.1723], ["Si", 0.125, 0.125, 0.1292], ["Si", 0.375, 0.375, 0.1292], ["Si", 0.125, 0.625, 0.1292], ["Si", 0.375, 0.875, 0.1292], ["Si", 0.625, 0.125, 0.1292], ["Si", 0.875, 0.375, 0.1292], ["Si", 0.625, 0.625, 0.1292], ["Si", 0.875, 0.875, 0.1292], ["Si", 0.9988, 0.0015, 0.0848], ["Si", 0.2472, 0.2545, 0.0848], ["Si", 0.9978, 0.5044, 0.0845], ["Si", 0.2434, 0.7571, 0.0867], ["Si", 0.5, 0.0011, 0.0867], ["Si", 0.7476, 0.2499, 0.0875], ["Si", 0.4963, 0.5036, 0.086], ["Si", 0.7486, 0.7514, 0.0842], ["Si", 0.1296, 0.3861, 0.0397], ["Si", 0.3756, 0.1271, 0.0442], ["Si", 0.1213, 0.8782, 0.0397], ["Si", 0.3749, 0.6398, 0.0451], ["Si", 0.6182, 0.371, 0.0454], ["Si", 0.8734, 0.1303, 0.043], ["Si", 0.6231, 0.8795, 0.0415], ["Si", 0.8679, 0.6255, 0.0388], ["Si", 0.9681, 0.2875, 0.0033], ["Si", 0.2685, 0.9926, 0.0003], ["Si", 0.0197, 0.7275, 0.9973], ["Si", 0.242, 0.5393, 0.9993], ["Si", 0.5209, 0.2262, 0.0007], ["Si", 0.7304, 0.0243, 0.0003], ["Si", 0.4699, 0.7846, 0.9996], ["Si", 0.7491, 0.4755, 0.0005], ["O", 0.3545, 0.2195, 0.6816], ["O", 0.0205, 0.2304, 0.9592], ["O", 0.1737, 0.1565, 0.6248], ["O", 0.4164, 0.4695, 0.7493], ["O", 0.6669, 0.5518, 0.6981], ["O", 0.7252, 0.2276, 0.6547], ["Nb", 0.7462, 0.3998, 0.674], ["Nb", 0.8638, 0.3636, 0.5184], ["O", 0.1372, 0.5793, 0.7052], ["O", 0.2375, 0.7637, 0.8263], ["O", 0.6272, 0.1271, 0.9875], ["O", 0.4284, 0.9745, 0.4667], ["O", 0.4524, 0.1968, 0.7513], ["O", 0.4842, 0.9906, 0.7021], ["Nb", 0.2743, 0.2079, 0.7432], ["O", 0.1763, 0.3573, 0.9147], ["Nb", 0.0442, 0.7071, 0.8327], ["Nb", 0.579, 0.5093, 0.7524], ["O", 0.0054, 0.6884, 0.5351], ["O", 0.0564, 0.7923, 0.7806], ["O", 0.8836, 0.8686, 0.4474], ["O", 0.2894, 0.7051, 0.633], ["O", 0.5117, 0.1252, 0.6254], ["Hf", 0.2223, 0.8726, 0.769], ["O", 0.7848, 0.9659, 0.9563], ["O", 0.0869, 0.4227, 0.6364], ["O", 0.3762, 0.3656, 0.4481], ["Nb", 0.2321, 0.5112, 0.8954], ["Hf", 0.573, 0.9358, 0.7589], ["O", 0.2097, 0.0538, 0.7561], ["O", 0.3701, 0.6446, 0.887], ["O", 0.702, 0.999, 0.5838], ["O", 0.2483, 0.829, 0.5452], ["Nb", 0.2081, 0.3084, 0.6504], ["O", 0.8902, 0.6661, 0.7189], ["O", 0.2634, 0.8044, 0.7151], ["Nb", 0.4694, 0.4026, 0.6027], ["O", 0.0225, 0.0178, 0.9187], ["O", 0.7807, 0.2775, 0.4735], ["Hf", 0.6275, 0.9546, 0.8662], ["O", 0.1547, 0.2976, 0.7086], ["O", 0.2566, 0.7954, 0.4689], ["O", 0.6208, 0.1176, 0.4456], ["O", 0.6283, 0.5922, 0.877], ["O", 0.2195, 0.0791, 0.9616], ["O", 0.0294, 0.6504, 0.6215], ["O", 0.328, 0.0574, 0.551], ["O", 0.6043, 0.0499, 0.8112], ["Hf", 0.403, 0.8381, 0.6775], ["O", 0.8771, 0.6418, 0.8379], ["O", 0.9619, 0.7834, 0.9531], ["O", 0.699, 0.6281, 0.7758], ["O", 0.7872, 0.2955, 0.8965], ["O", 0.3352, 0.2895, 0.5975], ["O", 0.8233, 0.2381, 0.5585], ["Hf", 0.9053, 0.5829, 0.5801], ["O", 0.8067, 0.0379, 0.8733], ["O", 0.1029, 0.6172, 0.8846], ["Nb", 0.6197, 0.2203, 0.786], ["O", 0.8844, 0.4082, 0.7115], ["O", 0.5381, 0.7756, 0.5445], ["O", 0.5176, 0.7144, 0.9576], ["Nb", 0.8595, 0.2005, 0.8612], ["O", 0.5016, 0.7912, 0.6239], ["O", 0.7194, 0.7114, 0.4745], ["O", 0.3201, 0.9553, 0.6361], ["Nb", 0.4102, 0.7509, 0.8386], ["O", 0.8623, 0.3834, 0.9874], ["O", 0.4711, 0.606, 0.8092], ["O", 0.2489, 0.165, 0.4708], ["O", 0.4662, 0.8684, 0.8769], ["O", 0.2971, 0.1611, 0.8888], ["O", 0.2681, 0.2985, 0.7906], ["O", 0.9641, 0.444, 0.4729], ["O", 0.1277, 0.6285, 0.9831], ["O", 0.806, 0.4795, 0.6277], ["O", 0.3257, 0.5183, 0.9555], ["O", 0.7385, 0.7939, 0.6544], ["O", 0.7428, 0.8723, 0.743], ["Nb", 0.7126, 0.6803, 0.8377], ["O", 0.6021, 0.4053, 0.8], ["Hf", 0.2662, 0.9937, 0.4936], ["O", 0.4034, 0.8789, 0.7863], ["O", 0.258, 0.596, 0.5462], ["Hf", 0.4009, 0.4151, 0.8158], ["Hf", 0.3834, 0.7221, 0.5765], ["O", 0.6544, 0.1069, 0.7379], ["Nb", 0.989, 0.5371, 0.7338], ["O", 0.0267, 0.5407, 0.7883], ["Hf", 0.662, 0.8294, 0.5959], ["Nb", 0.1322, 0.1769, 0.9187], ["Nb", 0.4502, 0.2271, 0.8957], ["Hf", 0.6875, 0.1756, 0.5937], ["O", 0.526, 0.5348, 0.4786], ["O", 0.5445, 0.761, 0.7176], ["O", 0.6571, 0.502, 0.9609], ["O", 0.4648, 0.2743, 0.9551], ["Nb", 0.1617, 0.7002, 0.5157], ["O", 0.5731, 0.3074, 0.5699], ["O", 0.6362, 0.3363, 0.7278], ["O", 0.0839, 0.9794, 0.4758], ["O", 0.4876, 0.2449, 0.8327], ["O", 0.9811, 0.4356, 0.5561], ["O", 0.4338, 0.4132, 0.8849], ["O", 0.1267, 0.6214, 0.4513], ["Hf", 0.5396, 0.1794, 0.6905], ["Nb", 0.902, 0.9047, 0.9146], ["O", 0.781, 0.2327, 0.8068], ["O", 0.4879, 0.5585, 0.5758], ["Nb", 0.725, 0.7374, 0.7093], ["O", 0.0327, 0.2037, 0.8677], ["O", 0.7567, 0.49, 0.5324], ["Nb", 0.1688, 0.5845, 0.6473], ["O", 0.7512, 0.8146, 0.8807], ["O", 0.9931, 0.8373, 0.8637], ["O", 0.3686, 0.8884, 0.9844], ["O", 0.554, 0.3815, 0.6527], ["O", 0.7579, 0.6969, 0.5689], ["Hf", 0.6312, 0.6272, 0.5186], ["O", 0.6095, 0.8168, 0.8165], ["Nb", 0.3381, 0.0988, 0.6067], ["O", 0.2469, 0.4847, 0.8381], ["O", 0.5616, 0.1011, 0.898], ["O", 0.3104, 0.4663, 0.6438], ["Hf", 0.5135, 0.5577, 0.927]]}, "definitions": "The barrier for holes is the channel's valence edge less the insulator's, and that for electrons is the insulator's conduction edge less the channel's. By our own rule, the glass's valence edge passes over one filled level for every 20 anions, which in oxides usually puts it 0.2 to 0.7 eV under the highest, and with nitrogen can put it further. Its conduction edge passes over up to as many empty levels that are spread over fewer than ten atoms.", "run_times": ["r²SCAN and HSE06 on the channel's crystal in our DFT code (8 atoms): 26 s on 16 vCPUs (Intel Xeon).", "melt, quench and vibrations of the glass with PET-MAD, 6 runs (99 atoms): 2,102 to 2,988 s each on 4 vCPUs (AMD EPYC).", "r²SCAN relaxation of the glass in our DFT code, 6 runs (99 atoms): 211 to 707 s each on 16 vCPUs (AMD EPYC, Intel Xeon).", "levels of the glass in our DFT code, once with HSE06 and twice with dielectric-dependent PBE0, 6 runs (99 atoms): 361 to 695 s each on 16 vCPUs (AMD EPYC, Intel Xeon).", "melt and quench of the insulator on the channel with PET-MAD, 10 runs (213 atoms): 526 to 1,252 s each on 16 vCPUs (AMD EPYC, Intel Xeon).", "r²SCAN relaxation of the stack in our DFT code, 10 runs (213 atoms): 160 to 534 s each on 16 vCPUs (AMD EPYC, Intel Xeon)."]}